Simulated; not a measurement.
{"formula": "Ba4SnSbO", "space_group": "Cmcm", "property": "relaxed structure and formation energy", "method": {"name": "r²SCAN+rVV10", "program": "dft"}, "notes": ["A learned potential took the relaxation's first steps, and DFT finished it. No distortion of lower symmetry was looked for, except any that an order of spins or orbitals brings, so the crystal may be unstable against one.", "The values with spin–orbit coupling rest on a further run, with no atom moved and the spins started along c. All the others leave it out.", "The hull is built from a list of measured and predicted phases of these elements, in the same method. Most of those were relaxed by a learned potential and then loosely by DFT, which in a few left the potential's cell as it was.", "The states at the Fermi level are averaged over about 0.1 eV.", "A label such as Ba1 counts that element's sites, in the structure's order.", "Our list of phases has no other structure of this formula, so none was compared."], "caution": "Some of these results are doubtful; see the notes after them.", "structure": {"cell": {"a": 7.463, "b": 18.299, "c": 7.451}, "sites": [["Ba", "4c", 0, 0.0747, 0.25], ["Ba", "4c", 0, 0.4145, 0.25], ["Ba", "8d", 0.25, 0.25, 0], ["Sn", "4c", 0, 0.6129, 0.25], ["Sb", "4c", 0, 0.8859, 0.25], ["O", "4c", 0, 0.262, 0.25]], "relaxed_in": "r²SCAN+rVV10", "before_relaxation": {"source": "a calculated one from the Alexandria database", "space_group": "Cmcm", "cell": {"a": 7.559, "b": 18.598, "c": 7.557}, "sites": [["Ba", "4c", 0, 0.072, 0.25], ["Ba", "4c", 0, 0.414, 0.25], ["Ba", "8d", 0.25, 0.25, 0], ["Sn", "4c", 0, 0.6134, 0.25], ["Sb", "4c", 0, 0.8854, 0.25], ["O", "4c", 0, 0.2652, 0.25]]}}, "values": {"formation_energy_eV_per_atom": -1.547, "energy_above_hull_meV_per_atom": 82, "cohesive_energy_eV_per_atom": 4.12, "band_gap_eV": 0.0, "states_at_fermi_level_per_eV_per_atom": 0.43, "unenhanced_sommerfeld_coefficient_mJ_per_K2_per_mol_of_atoms": 1.02, "density_g_per_cm3": 5.26, "volume_Å3_per_atom": 36.34, "magnetic_order": "ferromagnetic", "kind_of_order_is_decided_in_this_method": false, "net_moment_μB_per_formula_unit": 0.82, "formation_energy_with_spin_orbit_eV_per_atom": -1.552, "band_gap_with_spin_orbit_eV": 0.0, "dimensions_of_bonding": 3, "is_polar": false, "nearest_neighbours_Å": {"Ba–O": 2.65, "Ba–Sb": 3.45, "Ba–Sn": 3.63}, "neighbours": {"Ba1": "1 O at 3.43 Å, 3 Sb (1 at 3.45 and 2 at 3.79 Å) and 2 Sn at 3.80 Å", "Ba2": "1 O at 2.79 Å, 3 Sn (1 at 3.63 and 2 at 3.76 Å) and 2 Sb at 3.77 Å", "Ba3": "2 O at 2.65 Å (180° apart), 2 Sb at 3.62 Å and 2 Sn at 3.64 Å", "Sn": "9 Ba at 3.63 to 3.80 Å", "Sb": "9 Ba at 3.45 to 3.79 Å", "O": "6 Ba (4 at 2.65, 1 at 2.79 and 1 at 3.43 Å) [OBa₆ octahedron, uneven bonds, angles 85 to 95°]"}, "shortest_distances_of_other_pairs_Å": {"Ba–Ba": 3.73}, "lowest_mixture_of_other_formulas": [{"formula": "Ba4Sb2O", "space_group": "I4mm", "share_of_atoms": 0.5, "formation_energy_eV_per_atom": -1.814, "structure_is_by_analogy": true}, {"formula": "Ba3SnO", "space_group": "Pm-3m", "share_of_atoms": 0.357, "formation_energy_eV_per_atom": -1.674, "structure_is_from": "the Materials Project"}, {"formula": "BaSn", "space_group": "Cmcm", "share_of_atoms": 0.143, "formation_energy_eV_per_atom": -0.87, "structure_is_from": "the Materials Project"}], "energy_above_that_mixture_meV_per_atom": 82}, "notes_on_the_results": {"notes": ["The formation energy is relative to bcc Ba, grey Sn, rhombohedral Sb and O₂ molecules.", "The magnetic order is undecided, since the lowest states are too close to rank with confidence. DFT often gives a metal weak moments that the real one lacks, so this one's may not be real.", "Its states at the Fermi level have no value with spin–orbit coupling, since the ground state and the further runs with it and without it don't all have the same net moment, which may or may not be the coupling's doing.", "The moments vanish in a run with spin–orbit coupling, so the magnetic order that is given may exist only without it."], "on_the_method": {"known_error": "On compounds with a large volume per atom in our tests, it missed measured formation enthalpies by 0.06 eV per atom and volumes by 1.7% on average. Its competing phases and elements may have used any of our builds. Put on one zero, their energies agreed within 0.13 meV per atom in nine of ten, but about one magnetic run in fifty ended in another state."}}, "run_times": {"relaxation_and_ground_state": ["The learned potential PET-MAD, first guess at the structure, which DFT may not use (14 atoms): 13 s on 4 vCPUs (AMD EPYC).", "r²SCAN+rVV10 single point, 2 runs (14 atoms): 23 s (64 k-points, light settings) and 40 s (3×3×3 k-mesh, spin-polarised) on 4 vCPUs (Intel Xeon).", "r²SCAN+rVV10 single point, 12 runs (spin-polarised, light settings): from 6 s (14 atoms, 64 k-points) to 73 s (28 atoms, 50 k-points) on 16 vCPUs, summing to 4.5 min.", "r²SCAN+rVV10 relaxation, 3 runs (spin-polarised): from 23 s (14 atoms, 72 k-points, 7 steps) to 42 s (28 atoms, 100 k-points, 2 steps) on 16 vCPUs, summing to 88 s.", "r²SCAN+rVV10 single point with band energies (14 atoms, 200 k-points, bands at 96 k-points, spin-polarised): 1.8 min on 16 vCPUs (Intel Xeon).", "r²SCAN+rVV10 single point with density of states (14 atoms, 36 k-points, 288-point k-mesh for the density of states, spin-polarised): 37 s on 16 vCPUs (Intel Xeon).", "r²SCAN+rVV10+SOC single point with density of states, 2 runs (14 atoms, 36 k-points, 288-point k-mesh for the density of states): 1.8 to 2.7 min each on 16 vCPUs (Intel Xeon).", "r²SCAN+rVV10+SOC single point with density of states (14 atoms, 36 k-points, 288-point k-mesh for the density of states): 9.2 min on 32 vCPUs (Intel Xeon).", "Together these used 8.4 vCPU-hours."]}}